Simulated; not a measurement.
{"formula": "EuICl", "space_group": "Pnma", "property": "magnetic ordering temperature, exchange couplings and magnons", "method": {"name": "r²SCAN+U (U = 5.4 eV on Eu) linear response, with a classical Monte Carlo", "program": "The DFT code and UppASD 6.0.2", "known_error": "It gave 0.5 to 2.9 times the measured one, and came within a quarter for none."}, "notes": ["These values belong to the calculated collinear order, which may well not be the real one, and another order would have others.", "The spins are turned slightly, with all the electrons free to relax, and the energy is mapped on E = −Σ J e·e over pairs of unit vectors, so a positive J favours parallel spins.", "The model leaves out anisotropy, which can hold a collinear order against a small gain.", "The Curie–Weiss temperature is much rougher than an ordering temperature, and can have the wrong sign where couplings compete.", "A coupling's neighbours are the number of such pairs that an atom of its first site has, on average.", "With the same couplings, quantum spins S would have mean-field and Curie–Weiss temperatures (S + 1)/S times as large as these classical ones.", "The model leaves out the spins' dipolar energy, which matters where they order at a few kelvin.", "With a U the couplings and magnons may still be too strong. Classical spins order too low, which can hide that in the temperature.", "The values leave out spin–orbit coupling.", "The remaining notes are on the crystal's structure and ground state.", "r²SCAN can make the volume of a compound of divalent Eu 5% too small.", "r²SCAN puts europium's filled 4f states too high, so the real gap may be much wider than r²SCAN's.", "With spin–orbit coupling a gap in r²SCAN+rVV10 is usually too narrow, so it needn't be nearer the real one than the gap without.", "r²SCAN+rVV10 can choose the wrong magnetic order, or give one to a crystal that really has none."], "caution": "Some of these results are doubtful; see the notes after them.", "structure": {"cell": {"a": 8.128, "b": 4.646, "c": 9.375}, "sites": [["Eu", "4c", 0.2165, 0.25, 0.1227], ["I", "4c", 0.4741, 0.25, 0.8312], ["Cl", "4c", 0.3566, 0.25, 0.4359]], "relaxed_in": "r²SCAN+rVV10", "starting_structure": "a calculated one from the Materials Project"}, "values": {"curie_temperature_K": null, "mean_field_temperature_K": null, "curie_weiss_temperature_K": 2.8, "model_keeps_the_order": false, "magnon_bandwidth_meV": null, "mean_spins_with_what_they_induce_μB": {"Eu": 7.0}, "chief_couplings": [{"pair": "Eu–Eu", "distance_Å": 4.65, "neighbours": 2, "J_meV": 0.0}, {"pair": "Eu–Eu", "distance_Å": 4.71, "neighbours": 2, "J_meV": 0.02}, {"pair": "Eu–Eu", "distance_Å": 4.8, "neighbours": 2, "J_meV": 0.13}, {"pair": "Eu–Eu", "distance_Å": 5.26, "neighbours": 4, "J_meV": 0.15}, {"pair": "Eu–Eu", "distance_Å": 5.65, "neighbours": 2, "J_meV": 0.16}, {"pair": "Eu–Eu", "distance_Å": 6.62, "neighbours": 4, "J_meV": -0.13}, {"pair": "Eu–Eu", "distance_Å": 8.08, "neighbours": 2, "J_meV": 0.01}]}, "ground_state": {"method": "r²SCAN+rVV10", "program": "dft", "energy_above_hull_meV_per_atom": 0, "magnetic_order": "ferromagnetic"}, "notes_on_the_results": {"notes": ["Europium's couplings are weak, so they can be sensitive to the PAW data, to the U, and to the orbitals on which that acts, which here are orthogonalised pseudo-atomic ones.", "In this calculation it is an insulator.", "All of one atom's couplings add up to: Eu +0.71 meV. The model fades them out between 7 and 14 Å, and each sum is of the faded ones, though the chief couplings are given whole.", "Cooled in UppASD, the model ends in a spiral with a period of about 15 Å, 0.10 meV per spin below this order. That gain is 21.7% of the cooled state's energy. In that state the Eu–Eu pairs at 5.26 Å that are parallel in this order have a mean cosine of +0.56, and the Eu–Eu pairs at 6.62 Å that are parallel in this order have a mean cosine of −0.38.", "In a classical Monte Carlo (UppASD) the cooled state orders at 2.1 K, against 3.5 K in mean field. Since that state isn't the collinear order that was calculated, neither of its temperatures is given as a value. Couplings from small turns may not hold so far from the calculated order, so they suggest only that turning some spins would lower it.", "The response is on a k-mesh of 72 points, with a smearing of 0.05 eV."]}, "run_times": {"this_property": ["r²SCAN+U single point (12 atoms, 54 k-points, spin-polarised, light settings): 32 s on 4 vCPUs (Intel Xeon).", "r²SCAN+U single point with exchange couplings (12 atoms, 72 k-points, spin-polarised): 14 min on 8 vCPUs (Intel Xeon).", "UppASD, classical Heisenberg Monte Carlo temperature scan with the model's ground state (4 spins and 260 couplings per cell, supercells of some thousands of spins): 2.3 min on 2 vCPUs (AMD EPYC).", "Together these used 1.9 vCPU-hours."]}}